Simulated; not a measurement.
{"property": "core-level binding energies and their shifts (XPS)", "surface": "hydroxylated wurtzite ZnO(0001), with 5.6 bridging OH per nm²", "species": "What this step leaves on the surface.", "step": "First ligand exchange, on hydroxylated wurtzite ZnO(0001), with 5.6 bridging OH per nm²: Sn(NMe₂)₄ binds at O–H and loses NMe₂ as HNMe₂", "equation": "O–H* + Sn(NMe₂)₄ → O–Sn(NMe₂)₃* + HNMe₂", "notation": "A star marks what is bound to the surface. NMe₂ is dimethylamido.", "molecules": ["Sn(NMe₂)₄, tetrakis(dimethylamido)tin (TDMASn)", "HNMe₂, dimethylamine"], "structure_from": "r²SCAN+rVV10 in our DFT code relaxed it, after a search with a learned potential. In that functional the step's energy is -2.26 eV, where a negative one is downhill. That doesn't show that the step occurs, and the product may have lower forms.", "series": ["Core levels after a step on several surfaces: Sn(NMe₂)₄ binds at X–H and loses NMe₂ as HNMe₂, changing the surface", "Core levels after a step on hydroxylated wurtzite ZnO(0001), with 5.6 bridging OH per nm²: M(NMe₂)₄ binds at O–H and loses NMe₂ as HNMe₂, changing the central atom M"], "slab": "The slab was cut from the bulk crystal, with 4 bilayers, of which the lowest 2 are held. It has one OH for every two top Zn, at places that were sought with the learned potential PET-MAD and ranked in r²SCAN+rVV10. Its back has H on half of the O, which fills its bands. Here its cell has 54 O, 48 Zn, 29 H, Sn, 6 C and 3 N in all, on 1.08 nm², which makes 0.92 of the added species per nm². The slab is undoped, so the field of the crystal's spontaneous polarisation isn't screened by carriers.", "definition": "A binding energy is the energy that takes one electron out of that atom's core shell, with the other electrons relaxed and the nuclei held, as in the main line of an X-ray photoelectron spectrum (XPS). It counts from the clean face's vacuum level, with the substrate's own lines held where they are on the clean face, as spectra are aligned in practice. A measured spectrum counts from the sample's Fermi level, and so lies several eV lower, so it's the distances between the lines here, the substrate's included, that compare with one. A shift is this line less the other, so that a positive one is a higher binding energy. Its initial-state part is the change in the depth of the shell's Kohn–Sham level without a hole, and its final-state part is the rest, which is negative where the hole is better screened. Satellites, multiplets and vibrations are left out.", "method": "Plane-wave PAW DFT in VASP 6.6.1, in r²SCAN, HSE06 and PBEsol, all on that one structure, with a cutoff of 450 eV, real-space projectors, Gaussian smearing of 0.05 eV, the Γ point, and the Coulomb kernel cut off across the vacuum. The PAW files are O, Zn, H, Sn_d, C and N_GW. Each energy is the difference of two self-consistent total energies, with and without the hole (ΔSCF). The hole is spherical and has no spin, and the rest of the core is frozen. The runs have no spin. The electron leaves the slab. Our own classical correction turns the thin slab, with a hole in every cell, into a thick solid with one hole. It treats the hole as a charge in a layered dielectric (after Komsa and Pasquarello, Phys. Rev. Lett. 110, 095505, 2013), whose permittivity is the slab's own answer to a field in r²SCAN. With a hole the bands' fillings are held, with few or no empty bands, so VASP's warnings of too few bands and of their order are expected. The energy is minimised until a step gains under 3 meV, or for at most 16 steps (twice, if those still gain over 30), in PBEsol from the ground state's orbitals, and then in each other functional from the last one's. That aims at the state which grows out of the ground state, though where the hole pulls an empty level down, electrons can drift into it. Charges are Bader's, from critic2, and count the hole's own. They're only a rough guide to a shift, since a hole makes its atom's basin swell, and the border between two atoms of one element moves easily. So a species' gain of Bader electrons overstates what the hole draws from the slab, most of all where its atom is bonded to the surface. A bond here is a distance within about 0.4 Å of the sum of two covalent radii.", "scale": "The calculation gives only differences, so each functional is made to match one measured line of each element, which no shift depends on: Sn 3d5/2 at 484.9 eV from the Fermi level in white tin (as given by the X-Ray Data Booklet), with HSE06 made to match r²SCAN on SnMe4 gas instead; N 1s at 405.52 eV in NH3 gas (as given by Jana and Herbert, 2023); C 1s at 290.84 eV in CH4 gas (as given by Wang and Chong, 2025); O 1s at 539.9 eV in H2O gas (as given by Ozaki et al., 2016); Zn 2p3/2 at 1021.8 eV from the Fermi level in zinc (as given by the X-Ray Data Booklet), with HSE06 made to match r²SCAN on ZnMe2 gas instead. ", "known_errors": "Our lab check was on OH, water and small molecules on oxides, half of them on TiO₂. r²SCAN missed 14 measured shifts between two lines of one element in one sample by 0.30 eV on average, or 11% of their mean size (HSE06 by 0.31 eV and PBEsol by 0.29 eV), and by 1.1 at most, and had the right sign in 14 of the 14 of 0.2 eV or more. It missed 4 distances between lines of unlike elements by 0.34 eV on average, or 0.16% (HSE06 by 0.26 eV and PBEsol by 0.53 eV), and by 0.5 at most. That met our own marks. It had no case like this one, with such a species on this sort of substrate, so these values' errors may be larger. The scale of Sn and Zn is set in a metallic crystal, and carries over to other materials less well. On such scales r²SCAN's binding energies of gases were off from measurements by -0.1 to +0.1 eV for Sn, -1.2 to -0.3 eV for Ti, -1.1 to -0.3 eV for Cr, +0.3 to +0.4 eV for Fe and +0.2 to +0.9 eV for Co (at most 0.3%), and no other element was tested. A distance between such a line and another element's has that error too, and shifts between like compounds should be surer. On the molecules by which we chose the PAW files, r²SCAN's shifts differed on average from those of all-electron PySCF, whose whole core relaxes, by 0.03 eV for Sn (1%; 5 molecules; 0.17 eV in the final-state part alone), 0.04 eV for N (1%; 8 molecules; 0.02 eV in the final-state part alone), 0.05 eV for C (1%; 10 molecules; 0.03 eV in the final-state part alone), 0.03 eV for O (2%; 8 molecules; 0.05 eV in the final-state part alone) and 0.14 eV for Zn (6%; 3 molecules; 0.29 eV in the final-state part alone). In tests on a few insulators and semiconductors, a line moved by 0.03 eV on average and 0.16 at most with the holes twice as far apart, at the same coverage (21 holes, in PBEsol); by 0.03 eV on average and 0.10 at most with a thicker slab (9 holes, in PBEsol); by 0.01 eV on average and 0.08 at most with a finer k-mesh (15 holes, in PBEsol); by 0.03 eV on average and 0.13 at most with a cutoff of 600 eV and exact projectors (9 holes, in r²SCAN). Between our thin slabs of one compound, the distance of the substrate's own lines from each other varies by up to about 0.4 eV (0.7 in SrTiO₃). No shift of a surface species from a free molecule was checked against measurements, and such a one also has the error of the face's vacuum level. The lines are for this coverage, and include the field of the species in the other cells. In three PBEsol tests outside metals, a quarter of the coverage moved a line by 0.14 to 0.37 eV, or 14 to 27% of the species' change to the vacuum level. A line also depends on its structure: bonds 0.02 Å shorter moved one molecule's Hf 4f by 0.22 eV.", "doubts_on_the_structure": ["Each line's atom is described by its bonds in the structure that was used."], "not_calculated": "The lines of 2 further sorts of atom in or beside the species.", "substrate": {"about": "Its own lines are of a hole on one atom near the clean slab's middle, which is only 5 Å under its outermost atoms, moved by their initial-state shifts to the mean of that element's atoms there.", "doubt": "This polar slab has a field of its own, which tilted the inner levels by about 0.14 eV a bilayer in a PBEsol test of one ending. That lowers the top's lines against the substrate's own by roughly 0.2 eV, which isn't taken out, and can be most of a shift.", "binding_energy_eV": {"Zn 2p3/2": {"r²SCAN": 1024.07, "HSE06": 1024.06, "PBEsol": 1024.09}, "O 1s": {"r²SCAN": 533.28, "HSE06": 533.11, "PBEsol": 533.52}}, "standard_deviation_of_those_atoms'_levels_in_r²SCAN_eV": {"Zn": 0.13, "O": 0.07}, "electronic_permittivity_in_the_slab's_middle_in_r²SCAN": 4.5, "change_of_the_vacuum_level_from_the_clean_face's_in_r²SCAN_eV": 0.66}, "lines": [{"line": "Sn 3d5/2", "atom": "Sn1", "which_is": "Sn in C6H18N3Sn, bonded to 3 N, and to 2 O of the surface", "atoms_like_it_with_itself": 1, "bond_lengths_ang": {"N": [2.04, 2.15, 2.32], "surface O": [1.93, 2.29]}, "height_over_the_clean_face's_outermost_heavy_atom_ang": 1.3, "binding_energy_eV": {"r²SCAN": 489.62, "HSE06": 489.76, "PBEsol": 489.42}, "shifts": [{"from": "free Sn(NMe2)4's Sn bonded to 4 N", "eV": {"r²SCAN": -1.85, "HSE06": -1.82, "PBEsol": -1.91}, "initial-state_part_in_r²SCAN_eV": -0.78, "final-state_part_in_r²SCAN_eV": -1.07}], "in_r²SCAN": {"bader_charge_without_and_with_the_hole_e": [2.17, 2.36], "species'_gain_of_bader_electrons_with_the_hole": 0.36, "correction_for_the_hole's_images_already_included_eV": 3.33}}, {"line": "N 1s", "atom": "N2", "which_is": "N in C6H18N3Sn, bonded to 2 C and Sn, and to Zn of the surface", "atoms_like_it_with_itself": 1, "bond_lengths_ang": {"C": [1.47, 1.48], "Sn": [2.32], "surface Zn": [2.06]}, "height_over_the_clean_face's_outermost_heavy_atom_ang": 0.9, "binding_energy_eV": {"r²SCAN": 401.75, "HSE06": 401.81, "PBEsol": 401.91}, "shifts": [{"from": "free Sn(NMe2)4's N bonded to 2 C and Sn", "eV": {"r²SCAN": -1.62, "HSE06": -1.63, "PBEsol": -1.64}, "initial-state_part_in_r²SCAN_eV": -0.29, "final-state_part_in_r²SCAN_eV": -1.33}], "in_r²SCAN": {"bader_charge_without_and_with_the_hole_e": [-1.2, -1.18], "species'_gain_of_bader_electrons_with_the_hole": 0.28, "correction_for_the_hole's_images_already_included_eV": 3.26}}, {"line": "N 1s", "atom": "N3", "which_is": "N in C6H18N3Sn, bonded to 2 C and Sn, and to Zn of the surface", "atoms_like_it_with_itself": 1, "bond_lengths_ang": {"C": [1.46, 1.48], "Sn": [2.15], "surface Zn": [2.11]}, "height_over_the_clean_face's_outermost_heavy_atom_ang": 0.8, "binding_energy_eV": {"r²SCAN": 402.24, "HSE06": 402.32, "PBEsol": 402.36}, "shifts": [{"from": "free Sn(NMe2)4's N bonded to 2 C and Sn", "eV": {"r²SCAN": -1.14, "HSE06": -1.12, "PBEsol": -1.19}, "initial-state_part_in_r²SCAN_eV": 0.21, "final-state_part_in_r²SCAN_eV": -1.35}], "in_r²SCAN": {"bader_charge_without_and_with_the_hole_e": [-1.24, -1.19], "species'_gain_of_bader_electrons_with_the_hole": 0.27, "correction_for_the_hole's_images_already_included_eV": 3.27}}, {"line": "C 1s", "atom": "C4", "which_is": "C in C6H18N3Sn, bonded to 3 H and N", "atoms_like_it_with_itself": 6, "bond_lengths_ang": {"H": [1.09, 1.09, 1.1], "N": [1.48]}, "height_over_the_clean_face's_outermost_heavy_atom_ang": 1.4, "binding_energy_eV": {"r²SCAN": 288.83, "HSE06": 288.87, "PBEsol": 288.76}, "shifts": [{"from": "free Sn(NMe2)4's C bonded to 3 H and N", "eV": {"r²SCAN": -2.14, "HSE06": -2.11, "PBEsol": -2.18}, "initial-state_part_in_r²SCAN_eV": -0.83, "final-state_part_in_r²SCAN_eV": -1.31}], "in_r²SCAN": {"bader_charge_without_and_with_the_hole_e": [0.26, -0.83], "species'_gain_of_bader_electrons_with_the_hole": 0.18, "range_of_the_like_atoms'_initial-state_shifts_from_this_one_eV": [-0.13, 0.53], "correction_for_the_hole's_images_already_included_eV": 3.3}}, {"line": "N 1s", "atom": "N5", "which_is": "N in C6H18N3Sn, bonded to 2 C and Sn", "atoms_like_it_with_itself": 1, "bond_lengths_ang": {"C": [1.44, 1.45], "Sn": [2.04]}, "height_over_the_clean_face's_outermost_heavy_atom_ang": 3.3, "binding_energy_eV": {"r²SCAN": 401.48, "HSE06": 401.57, "PBEsol": 401.63}, "shifts": [{"from": "free Sn(NMe2)4's N bonded to 2 C and Sn", "eV": {"r²SCAN": -1.9, "HSE06": -1.87, "PBEsol": -1.92}, "initial-state_part_in_r²SCAN_eV": -0.97, "final-state_part_in_r²SCAN_eV": -0.93}], "in_r²SCAN": {"bader_charge_without_and_with_the_hole_e": [-1.28, -1.19], "species'_gain_of_bader_electrons_with_the_hole": 0.24, "correction_for_the_hole's_images_already_included_eV": 3.6}}, {"line": "O 1s", "atom": "O6", "which_is": "surface O bonded to H and Zn, and to Sn of the species", "atoms_like_it_with_itself": 1, "bond_lengths_ang": {"H": [0.97], "Zn": [2.03], "species Sn": [2.29]}, "height_over_the_clean_face's_outermost_heavy_atom_ang": 0.7, "binding_energy_eV": {"r²SCAN": 534.29, "HSE06": 534.25, "PBEsol": 534.3}, "shifts": [{"from": "the substrate's own line", "eV": {"r²SCAN": 1.02, "HSE06": 1.14, "PBEsol": 0.78}, "initial-state_part_in_r²SCAN_eV": 0.19, "final-state_part_in_r²SCAN_eV": 0.83}], "in_r²SCAN": {"bader_charge_without_and_with_the_hole_e": [-1.29, -0.84], "correction_for_the_hole's_images_already_included_eV": 3.21}}, {"line": "Zn 2p3/2", "atom": "Zn7", "which_is": "surface Zn bonded to 3 O, and to N of the species", "atoms_like_it_with_itself": 2, "bond_lengths_ang": {"O": [1.97, 2.0, 2.03], "species N": [2.06]}, "height_over_the_clean_face's_outermost_heavy_atom_ang": -1.2, "binding_energy_eV": {"r²SCAN": 1024.37, "HSE06": 1024.43, "PBEsol": 1024.32}, "shifts": [{"from": "the substrate's own line", "eV": {"r²SCAN": 0.3, "HSE06": 0.37, "PBEsol": 0.24}, "initial-state_part_in_r²SCAN_eV": 0.31, "final-state_part_in_r²SCAN_eV": -0.01}], "in_r²SCAN": {"bader_charge_without_and_with_the_hole_e": [1.25, 1.81], "correction_for_the_hole's_images_already_included_eV": 3.06}}, {"line": "O 1s", "atom": "O8", "which_is": "surface O bonded to Zn, and to Sn of the species", "atoms_like_it_with_itself": 1, "bond_lengths_ang": {"Zn": [1.93], "species Sn": [1.93]}, "height_over_the_clean_face's_outermost_heavy_atom_ang": 0.5, "binding_energy_eV": {"r²SCAN": 532.3, "HSE06": 532.24, "PBEsol": 532.51}, "shifts": [{"from": "the substrate's own line", "eV": {"r²SCAN": -0.97, "HSE06": -0.87, "PBEsol": -1.02}, "initial-state_part_in_r²SCAN_eV": -0.96, "final-state_part_in_r²SCAN_eV": -0.01}], "in_r²SCAN": {"bader_charge_without_and_with_the_hole_e": [-1.21, -0.76], "correction_for_the_hole's_images_already_included_eV": 3.21}}, {"line": "O 1s", "atom": "O9", "which_is": "surface O bonded to H and 3 Zn", "atoms_like_it_with_itself": 1, "bond_lengths_ang": {"H": [0.96], "Zn": [2.09, 2.15, 2.19]}, "height_over_the_clean_face's_outermost_heavy_atom_ang": 0.0, "binding_energy_eV": {"r²SCAN": 534.5, "HSE06": 534.39, "PBEsol": 534.57}, "shifts": [{"from": "the substrate's own line", "eV": {"r²SCAN": 1.22, "HSE06": 1.28, "PBEsol": 1.05}, "initial-state_part_in_r²SCAN_eV": 0.24, "final-state_part_in_r²SCAN_eV": 0.98}], "in_r²SCAN": {"bader_charge_without_and_with_the_hole_e": [-1.31, -0.84], "correction_for_the_hole's_images_already_included_eV": 3.1}}], "agreement_of_the_functionals": {"shifts_whose_sign_they_agree_on": 9, "shifts_whose_sign_they_disagree_on": 0, "their_mean_span": "0.13 eV, or 10% of the shifts' mean size"}, "clean_face's_top_atoms'_binding_energies_in_r²SCAN_eV": ["O bonded to H and 3 Zn, 0.0 Å deep: 534.63", "Zn bonded to 5 O, 1.1 Å deep: 1024.53", "Zn bonded to 4 O, 1.4 Å deep: 1024.38", "O bonded to 4 Zn, 1.7 Å deep: 533.29", "O bonded to 4 Zn, 2.1 Å deep: 533.06"], "structure": {"about": "In Å, with z along the outward normal. The atoms with lines are numbered, and the rest of the species and the slab's nearest atoms follow.", "cell_ang": [[11.174, 0.0, 0.0], [-5.587, 9.677, 0.0], [0.0, 0.0, 26.0]], "atoms": ["Sn1 0.00 0.00 0.00", "N2 1.07 2.02 -0.41", "N3 -1.95 0.74 -0.49", "C4 -3.00 -0.12 0.11", "N5 0.23 -0.07 2.02", "O6 -1.00 -1.97 -0.59", "Zn7 1.07 2.36 -2.44", "O8 1.50 -0.95 -0.76", "O9 -2.58 5.41 -1.31", "C -2.28 2.12 -0.12", "H -3.31 2.34 -0.41", "H -2.19 2.31 0.96", "H -1.63 2.81 -0.65", "H -2.98 -0.06 1.20", "H -3.97 0.22 -0.24", "H -2.85 -1.16 -0.17", "C -0.81 0.29 2.96", "C 1.06 -1.15 2.52", "H -1.51 -0.54 3.18", "H -0.37 0.61 3.91", "H -1.41 1.13 2.58", "H 1.81 -1.42 1.77", "H 1.58 -0.83 3.43", "H 0.48 -2.05 2.77", "C 2.46 1.72 0.01", "C 0.70 3.23 0.34", "H 2.77 0.77 -0.42", "H 3.13 2.53 -0.30", "H 2.52 1.63 1.10", "H 1.52 3.96 0.29", "H 0.52 3.02 1.40", "H -0.18 3.73 -0.07", "H -2.54 5.40 -0.36", "H -0.16 -2.45 -0.54", "Zn 1.22 -0.92 -2.66", "O 2.04 0.82 -3.19", "O -0.81 2.40 -3.09", "O 2.03 4.07 -2.95", "Zn -1.59 -2.32 -2.51", "Zn -1.81 4.05 -2.70", "Zn -1.84 0.76 -2.60", "Zn -1.71 7.00 -2.46", "H 5.15 0.87 -0.41", "O 5.41 0.78 -1.33", "Zn -4.45 5.42 -2.46", "Zn -4.78 2.30 -2.50", "Zn 3.92 0.72 -2.71", "Zn -4.74 -0.90 -2.46", "O 2.01 -2.61 -3.21", "O -3.65 3.77 -3.26", "O -0.71 5.50 -3.36", "H 5.50 4.00 -0.34", "H -5.39 -2.58 -0.34", "O -3.71 0.70 -3.12", "Zn 3.99 4.08 -2.63", "O -0.70 -0.70 -3.23"]}, "run_times": ["the ground state of a slab in VASP, in PBEsol and then r²SCAN and then HSE06, with its answer to a field (141 atoms): 3,320 s on 16 vCPUs (Intel Xeon).", "a core hole of a slab in VASP, in PBEsol and then r²SCAN and then HSE06, 9 runs (141 atoms): 1,028 to 2,311 s each on 16 vCPUs (AMD EPYC, Intel Xeon)."]}